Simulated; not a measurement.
{"formula": "HfTi5", "space_group": "Immm", "property": "electric field gradients and quadrupole couplings", "method": {"name": "r²SCAN", "program": "dft", "known_error": "In our tests on 74 crystals, none a known magnet or with a U, 83 quadrupole couplings lay typically 10% from the measured ones, but small ones can be far off, and in four salts with nearly degenerate d orbitals Fe's Mössbauer splittings were mostly 1.6 to 3 times too large."}, "notes": ["The gradients are for atoms at rest. Vzz is the tensor's principal value of largest size. A coupling is the size of eQVzz/h, for the isotope's tabulated quadrupole moment Q (Stone, IAEA, INDC(NDS)-0833, 2021). A site's number counts its element's sites in the structure's order.", "Spin–orbit coupling is left out, which can move the gradients at and beside Hf. In our tests it moved some heavy elements' by next to nothing, and Bi's in Bi₂Se₃ by over half.", "The gradients are those of the magnetic state, whose order, uneven filling of the orbitals or slight distortion can give a site a gradient or an asymmetry that the structure's symmetry forbids. Where it makes a site's atoms differ, the largest is given. An NQR line leaves out the hyperfine field of that order, which would split it."], "caution": "Some of these results are doubtful; see the notes after them.", "values": {"sites": {"Hf": {"Vzz_1e21_V_per_m2": -2.6, "asymmetry": 0.38, "isotope": "177Hf", "quadrupole_coupling_size_MHz": 212, "highest_NQR_line_MHz": 44.8}, "Ti1": {"Vzz_1e21_V_per_m2": 0.39, "asymmetry": 0.52, "Vzz_axis": "along c", "isotope": "49Ti", "quadrupole_coupling_size_MHz": 2.35, "highest_NQR_line_MHz": 0.49}, "Ti2": {"Vzz_1e21_V_per_m2": -0.28, "asymmetry": 0.13, "Vzz_axis": "towards a neighbouring Ti", "isotope": "49Ti", "quadrupole_coupling_size_MHz": 1.65, "highest_NQR_line_MHz": 0.354}}}, "structure": {"cell": {"a": 4.677, "b": 5.753, "c": 8.118}, "sites": [["Hf", "2a", 0, 0, 0], ["Ti", "2d", 0.5, 0, 0.5], ["Ti", "8l", 0, 0.2482, 0.3333]], "relaxed_in": "r²SCAN", "starting_structure": "a calculated one from the Alexandria database"}, "ground_state": {"method": "r²SCAN", "program": "dft", "energy_above_hull_meV_per_atom": 6, "magnetic_order": "antiferromagnetic"}, "notes_on_the_results": {"notes": ["At Hf, a coarser mesh of k-points may change the gradient by up to a quarter, or by 0.04 × 10²¹ V/m² where it is small.", "The remaining notes are on the crystal's structure and ground state.", "Only some starts reach its moments, and DFT often gives such a metal moments that the real one lacks, so this one's may not be real."]}, "run_times": {"this_property": ["r²SCAN single point with electric field gradients, 2 runs (6 atoms, spin-polarised): 58 s (1,728 k-points) and 2.4 min (3,600 k-points) on 16 vCPUs (AMD EPYC)."]}}